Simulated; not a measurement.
{"series": "On surfaces of GaF₃, a metal atom takes 3 CH₃ in exchange for the surface's halide", "what_changes": "the face or the site", "about": "These values are gathered from the members' own records, and the series may have further members that aren't given here. A pair of members is compared in the methods that have both. The methods disagree on it if two put it in opposite orders, each by more than any stated margin, and it's otherwise too close to tell if one is within that margin. Signs are counted likewise. A percentage is null where the mean size is within the margin. Agreement between methods doesn't show that they're right.", "quantities": [{"quantity": "the energy to take up the last ligand from its acid, in eV", "methods_and_checks": ["A model of a step in thermal atomic layer etching. Materials and reagents are varied systematically, so this pair needn't be a known or workable etch. Each value is the energy of its equation's right side less the left, so a large positive one is a very unfavourable step. What isn't in square brackets is a gas. Each gas is the one written molecule, though some would condense or form dimers, as those of Al and Ga do strongly. Plane-wave PAW DFT, with no zero-point terms. Learned potentials proposed the structures, r²SCAN+rVV10 converged them, and any other method is a single point on those. RPBE has no dispersion term, so can put a state that dispersion binds, as it does a large adsorbed molecule, far too high. This sort missed our check against the temperatures at which chlorosilanes and TiCl₄ begin to etch fluoride powders, which tests only an order. Over 17 cases, the energy of an atom's whole removal from one flat face in r²SCAN+rVV10 put 28 of 38 like pairs (74%) in the measured order, where the mark was 75% and chance gives 50%. Those cases rest on seven slabs, and no other ligand or sort of surface was tested. With two or more ligands on the atom, one search alone can miss a far lower form. "], "members": [{"member": "GaF₃(01-12) at its fivefold site", "note": "[Ga with 2 CH₃] + CH₄ → [Ga with 3 CH₃] + HF. With 2 CH₃, a ligand is mainly bonded to a neighbouring Ga atom. With 3 CH₃, a ligand is mainly bonded to a neighbouring Ga atom. By a learned potential, the surface with 3 CH₃ on its Ga atom and 3 F fewer is metastable by about 2.8 eV.", "r²SCAN+rVV10": 1.92, "HSE06-D3(BJ)": 1.68, "rev-vdW-DF2": 1.6, "RPBE": 1.54, "ωB97M-V": 1.84}, {"member": "GaF₃(01-12) at its sixfold site", "note": "[Ga with 2 CH₃] + CH₄ → [Ga with 3 CH₃] + HF. By a learned potential, the surface with 2 CH₃ on its Ga atom and 2 F fewer is metastable by about 2.2 eV.", "r²SCAN+rVV10": 1.66, "HSE06-D3(BJ)": 1.48, "rev-vdW-DF2": 1.49, "RPBE": 1.67, "ωB97M-V": 1.68}, {"member": "GaF₃(01-12) with one added GaF₃ unit", "note": "[Ga with 2 CH₃] + CH₄ → [Ga with 3 CH₃] + HF. With 3 CH₃, the Ga atom has moved 2.1 Å from its site, and is already partly removed. With 3 CH₃, a ligand is mainly bonded to a neighbouring Ga atom. By a learned potential, the surface with 3 CH₃ on its Ga atom and 3 F fewer is metastable by about 2.0 eV.", "r²SCAN+rVV10": 2.03, "HSE06-D3(BJ)": 1.87, "rev-vdW-DF2": 1.79, "RPBE": 1.93, "ωB97M-V": 1.94}, {"member": "amorphous GaF₃", "note": "[Ga with 2 CH₃] + CH₄ → [Ga with 3 CH₃] + HF. With 2 CH₃, the Ga atom has moved 3.4 Å from its site, and is already partly removed. With 3 CH₃, the Ga atom has moved 2.4 Å from its site, and is already partly removed. With 3 CH₃, a ligand is mainly bonded to a neighbouring Ga atom. By a learned potential, the surface with 3 CH₃ on its Ga atom and 3 F fewer is metastable by about 0.9 eV. Its own record lists a doubt.", "r²SCAN+rVV10": 1.9, "HSE06-D3(BJ)": 1.47, "rev-vdW-DF2": 1.48, "RPBE": 1.14, "ωB97M-V": 1.77}], "agreement": {"margin": 0.03, "all methods but RPBE": {"on_each_member's_sign": {"agree": 4, "disagree": 0}, "on_each_pair's_order": {"agree": 4, "disagree": 0, "too_close_to_tell": 2}}, "all methods": {"on_each_member's_sign": {"agree": 4, "disagree": 0}, "on_each_pair's_order": {"agree": 3, "disagree": 2, "too_close_to_tell": 1}}, "HSE06-D3(BJ) against r²SCAN+rVV10": {"on_each_member's_sign": {"agree": 4, "disagree": 0}, "on_each_pair's_order": {"agree": 4, "disagree": 0, "too_close_to_tell": 2}, "mean_difference": -0.252, "mean_absolute_difference_as_percent_of_the_mean_size": 13.4, "mean_absolute_difference_in_changes_between_members_as_percent_of_their_mean_size": 77.0}, "rev-vdW-DF2 against r²SCAN+rVV10": {"on_each_member's_sign": {"agree": 4, "disagree": 0}, "on_each_pair's_order": {"agree": 4, "disagree": 0, "too_close_to_tell": 2}, "mean_difference": -0.287, "mean_absolute_difference_as_percent_of_the_mean_size": 15.3, "mean_absolute_difference_in_changes_between_members_as_percent_of_their_mean_size": 73.5}, "ωB97M-V against r²SCAN+rVV10": {"on_each_member's_sign": {"agree": 4, "disagree": 0}, "on_each_pair's_order": {"agree": 5, "disagree": 0, "too_close_to_tell": 1}, "mean_difference": -0.07, "mean_absolute_difference_as_percent_of_the_mean_size": 4.3, "mean_absolute_difference_in_changes_between_members_as_percent_of_their_mean_size": 40.7}, "RPBE against r²SCAN+rVV10": {"on_each_member's_sign": {"agree": 4, "disagree": 0}, "on_each_pair's_order": {"agree": 3, "disagree": 2, "too_close_to_tell": 1}, "mean_difference": -0.307, "mean_absolute_difference_as_percent_of_the_mean_size": 16.6, "mean_absolute_difference_in_changes_between_members_as_percent_of_their_mean_size": 229.2}}}, {"quantity": "the energy for the atom to leave with its ligands, in eV", "methods_and_checks": ["A model of a step in thermal atomic layer etching. Materials and reagents are varied systematically, so this pair needn't be a known or workable etch. Each value is the energy of its equation's right side less the left, so a large positive one is a very unfavourable step. What isn't in square brackets is a gas. Each gas is the one written molecule, though some would condense or form dimers, as those of Al and Ga do strongly. Plane-wave PAW DFT, with no zero-point terms. Learned potentials proposed the structures, r²SCAN+rVV10 converged them, and any other method is a single point on those. RPBE has no dispersion term, so can put a state that dispersion binds, as it does a large adsorbed molecule, far too high. This sort missed our check against the temperatures at which chlorosilanes and TiCl₄ begin to etch fluoride powders, which tests only an order. Over 17 cases, the energy of an atom's whole removal from one flat face in r²SCAN+rVV10 put 28 of 38 like pairs (74%) in the measured order, where the mark was 75% and chance gives 50%. Those cases rest on seven slabs, and no other ligand or sort of surface was tested. With two or more ligands on the atom, one search alone can miss a far lower form. "], "members": [{"member": "GaF₃(01-12) at its fivefold site", "note": "[Ga with 3 CH₃] → [vacancy] + Ga(CH₃)₃. With 3 CH₃, a ligand is mainly bonded to a neighbouring Ga atom. By a learned potential, the surface with 3 CH₃ on its Ga atom and 3 F fewer is metastable by about 2.8 eV. In r²SCAN+rVV10 the vacancy can heal by 1.1 eV.", "r²SCAN+rVV10": 2.65, "HSE06-D3(BJ)": 2.16, "rev-vdW-DF2": 2.03, "ωB97M-V": 2.47}, {"member": "GaF₃(01-12) at its sixfold site", "note": "[Ga with 3 CH₃] → [vacancy] + Ga(CH₃)₃. By a learned potential, the surface with 3 CH₃ on its Ga atom and 3 F fewer is metastable by about 2.1 eV. In r²SCAN+rVV10 the vacancy can heal by 1.0 eV.", "r²SCAN+rVV10": 3.25, "HSE06-D3(BJ)": 2.95, "rev-vdW-DF2": 2.7, "RPBE": 0.94, "ωB97M-V": 2.92}, {"member": "GaF₃(01-12) with one added GaF₃ unit", "note": "[Ga with 3 CH₃] → [vacancy] + Ga(CH₃)₃. With 3 CH₃, the Ga atom has moved 2.1 Å from its site, and is already partly removed. With 3 CH₃, a ligand is mainly bonded to a neighbouring Ga atom. By a learned potential, the surface with 3 CH₃ on its Ga atom and 3 F fewer is metastable by about 2.0 eV.", "r²SCAN+rVV10": 2.11, "HSE06-D3(BJ)": 1.92, "rev-vdW-DF2": 1.86, "RPBE": 0.82, "ωB97M-V": 2.03}, {"member": "amorphous GaF₃", "note": "[Ga with 3 CH₃] → [vacancy] + Ga(CH₃)₃. With 3 CH₃, the Ga atom has moved 2.4 Å from its site, and is already partly removed. With 3 CH₃, a ligand is mainly bonded to a neighbouring Ga atom. By a learned potential, the surface with 3 CH₃ on its Ga atom and 3 F fewer is metastable by about 0.9 eV. In r²SCAN+rVV10 the vacancy can heal by 0.1 eV. Its own record lists a doubt.", "r²SCAN+rVV10": 1.99, "HSE06-D3(BJ)": 1.98, "rev-vdW-DF2": 1.95, "RPBE": 1.4, "ωB97M-V": 1.97}]}, {"quantity": "the energy of the whole removal from this site, in eV", "methods_and_checks": ["A model of a step in thermal atomic layer etching. Materials and reagents are varied systematically, so this pair needn't be a known or workable etch. Each value is the energy of its equation's right side less the left, so a large positive one is a very unfavourable step. What isn't in square brackets is a gas. Each gas is the one written molecule, though some would condense or form dimers, as those of Al and Ga do strongly. Plane-wave PAW DFT, with no zero-point terms. Learned potentials proposed the structures, r²SCAN+rVV10 converged them, and any other method is a single point on those. RPBE has no dispersion term, so can put a state that dispersion binds, as it does a large adsorbed molecule, far too high. This sort missed our check against the temperatures at which chlorosilanes and TiCl₄ begin to etch fluoride powders, which tests only an order. Over 17 cases, the energy of an atom's whole removal from one flat face in r²SCAN+rVV10 put 28 of 38 like pairs (74%) in the measured order, where the mark was 75% and chance gives 50%. Those cases rest on seven slabs, and no other ligand or sort of surface was tested. With two or more ligands on the atom, one search alone can miss a far lower form. "], "members": [{"member": "GaF₃(01-12) at its fivefold site", "note": "[surface] + 3 CH₄ → [vacancy] + Ga(CH₃)₃ + 3 HF. In r²SCAN+rVV10 the vacancy can heal by 1.1 eV.", "r²SCAN+rVV10": 7.79, "HSE06-D3(BJ)": 6.92, "rev-vdW-DF2": 6.57, "RPBE": 5.15, "ωB97M-V": 7.36}, {"member": "GaF₃(01-12) at its sixfold site", "note": "[surface] + 3 CH₄ → [vacancy] + Ga(CH₃)₃ + 3 HF. In r²SCAN+rVV10 the vacancy can heal by 1.0 eV.", "r²SCAN+rVV10": 7.7, "HSE06-D3(BJ)": 6.8, "rev-vdW-DF2": 6.46, "RPBE": 4.93, "ωB97M-V": 7.2}, {"member": "GaF₃(01-12) with one added GaF₃ unit", "note": "[surface] + 3 CH₄ → [vacancy] + Ga(CH₃)₃ + 3 HF.", "r²SCAN+rVV10": 6.03, "HSE06-D3(BJ)": 5.18, "rev-vdW-DF2": 5.0, "RPBE": 3.81, "ωB97M-V": 5.61}, {"member": "amorphous GaF₃", "note": "[surface] + 3 CH₄ → [vacancy] + Ga(CH₃)₃ + 3 HF. In r²SCAN+rVV10 the vacancy can heal by 0.1 eV. Its own record lists a doubt.", "r²SCAN+rVV10": 6.14, "HSE06-D3(BJ)": 5.47, "rev-vdW-DF2": 5.3, "RPBE": 4.55, "ωB97M-V": 5.79}], "agreement": {"margin": 0.03, "all methods but RPBE": {"on_each_member's_sign": {"agree": 4, "disagree": 0}, "on_each_pair's_order": {"agree": 6, "disagree": 0}}, "all methods": {"on_each_member's_sign": {"agree": 4, "disagree": 0}, "on_each_pair's_order": {"agree": 6, "disagree": 0}}, "HSE06-D3(BJ) against r²SCAN+rVV10": {"on_each_member's_sign": {"agree": 4, "disagree": 0}, "on_each_pair's_order": {"agree": 6, "disagree": 0}, "mean_difference": -0.823, "mean_absolute_difference_as_percent_of_the_mean_size": 11.9, "mean_absolute_difference_in_changes_between_members_as_percent_of_their_mean_size": 10.4}, "rev-vdW-DF2 against r²SCAN+rVV10": {"on_each_member's_sign": {"agree": 4, "disagree": 0}, "on_each_pair's_order": {"agree": 6, "disagree": 0}, "mean_difference": -1.08, "mean_absolute_difference_as_percent_of_the_mean_size": 15.7, "mean_absolute_difference_in_changes_between_members_as_percent_of_their_mean_size": 20.3}, "ωB97M-V against r²SCAN+rVV10": {"on_each_member's_sign": {"agree": 4, "disagree": 0}, "on_each_pair's_order": {"agree": 6, "disagree": 0}, "mean_difference": -0.425, "mean_absolute_difference_as_percent_of_the_mean_size": 6.1, "mean_absolute_difference_in_changes_between_members_as_percent_of_their_mean_size": 6.7}, "RPBE against r²SCAN+rVV10": {"on_each_member's_sign": {"agree": 4, "disagree": 0}, "on_each_pair's_order": {"agree": 6, "disagree": 0}, "mean_difference": -2.31, "mean_absolute_difference_as_percent_of_the_mean_size": 33.3, "mean_absolute_difference_in_changes_between_members_as_percent_of_their_mean_size": 57.9}}}, {"quantity": "the energy to take up the last ligand from another reagent, in eV", "methods_and_checks": ["A model of a step in thermal atomic layer etching. Materials and reagents are varied systematically, so this pair needn't be a known or workable etch. Each value is the energy of its equation's right side less the left, so a large positive one is a very unfavourable step. What isn't in square brackets is a gas. Each gas is the one written molecule, though some would condense or form dimers, as those of Al and Ga do strongly. Plane-wave PAW DFT, with no zero-point terms. Learned potentials proposed the structures, r²SCAN+rVV10 converged them, and any other method is a single point on those. RPBE has no dispersion term, so can put a state that dispersion binds, as it does a large adsorbed molecule, far too high. This sort missed our check against the temperatures at which chlorosilanes and TiCl₄ begin to etch fluoride powders, which tests only an order. Over 17 cases, the energy of an atom's whole removal from one flat face in r²SCAN+rVV10 put 28 of 38 like pairs (74%) in the measured order, where the mark was 75% and chance gives 50%. Those cases rest on seven slabs, and no other ligand or sort of surface was tested. With two or more ligands on the atom, one search alone can miss a far lower form. "], "members": [{"member": "GaF₃(01-12) at its fivefold site", "note": "[Ga with 2 CH₃] + Al(CH₃)₃ → [Ga with 3 CH₃] + AlF(CH₃)₂. With 2 CH₃, a ligand is mainly bonded to a neighbouring Ga atom. With 3 CH₃, a ligand is mainly bonded to a neighbouring Ga atom. By a learned potential, the surface with 3 CH₃ on its Ga atom and 3 F fewer is metastable by about 2.8 eV.", "r²SCAN+rVV10": -0.25, "HSE06-D3(BJ)": -0.36, "rev-vdW-DF2": -0.5, "ωB97M-V": -0.27}, {"member": "GaF₃(01-12) at its sixfold site", "note": "[Ga with 2 CH₃] + Al(CH₃)₃ → [Ga with 3 CH₃] + AlF(CH₃)₂. By a learned potential, the surface with 2 CH₃ on its Ga atom and 2 F fewer is metastable by about 2.2 eV.", "r²SCAN+rVV10": -0.51, "HSE06-D3(BJ)": -0.56, "rev-vdW-DF2": -0.61, "RPBE": -0.39, "ωB97M-V": -0.44}, {"member": "GaF₃(01-12) with one added GaF₃ unit", "note": "[Ga with 2 CH₃] + Al(CH₃)₃ → [Ga with 3 CH₃] + AlF(CH₃)₂. With 3 CH₃, the Ga atom has moved 2.1 Å from its site, and is already partly removed. With 3 CH₃, a ligand is mainly bonded to a neighbouring Ga atom. By a learned potential, the surface with 3 CH₃ on its Ga atom and 3 F fewer is metastable by about 2.0 eV.", "r²SCAN+rVV10": -0.14, "rev-vdW-DF2": -0.31, "RPBE": -0.13}, {"member": "amorphous GaF₃", "note": "[Ga with 2 CH₃] + Al(CH₃)₃ → [Ga with 3 CH₃] + AlF(CH₃)₂. With 2 CH₃, the Ga atom has moved 3.4 Å from its site, and is already partly removed. With 3 CH₃, the Ga atom has moved 2.4 Å from its site, and is already partly removed. With 3 CH₃, a ligand is mainly bonded to a neighbouring Ga atom. By a learned potential, the surface with 3 CH₃ on its Ga atom and 3 F fewer is metastable by about 0.9 eV. Its own record lists a doubt.", "r²SCAN+rVV10": -0.27, "HSE06-D3(BJ)": -0.57, "rev-vdW-DF2": -0.62, "RPBE": -0.92, "ωB97M-V": -0.35}]}, {"quantity": "the energy of the whole removal from this site by that reagent, in eV", "methods_and_checks": ["A model of a step in thermal atomic layer etching. Materials and reagents are varied systematically, so this pair needn't be a known or workable etch. Each value is the energy of its equation's right side less the left, so a large positive one is a very unfavourable step. What isn't in square brackets is a gas. Each gas is the one written molecule, though some would condense or form dimers, as those of Al and Ga do strongly. Plane-wave PAW DFT, with no zero-point terms. Learned potentials proposed the structures, r²SCAN+rVV10 converged them, and any other method is a single point on those. RPBE has no dispersion term, so can put a state that dispersion binds, as it does a large adsorbed molecule, far too high. This sort missed our check against the temperatures at which chlorosilanes and TiCl₄ begin to etch fluoride powders, which tests only an order. Over 17 cases, the energy of an atom's whole removal from one flat face in r²SCAN+rVV10 put 28 of 38 like pairs (74%) in the measured order, where the mark was 75% and chance gives 50%. Those cases rest on seven slabs, and no other ligand or sort of surface was tested. With two or more ligands on the atom, one search alone can miss a far lower form. "], "members": [{"member": "GaF₃(01-12) at its fivefold site", "note": "[surface] + 3 Al(CH₃)₃ → [vacancy] + Ga(CH₃)₃ + 3 AlF(CH₃)₂. In r²SCAN+rVV10 the vacancy can heal by 1.1 eV.", "r²SCAN+rVV10": 1.28, "HSE06-D3(BJ)": 0.81, "rev-vdW-DF2": 0.27, "RPBE": -1.03, "ωB97M-V": 1.01}, {"member": "GaF₃(01-12) at its sixfold site", "note": "[surface] + 3 Al(CH₃)₃ → [vacancy] + Ga(CH₃)₃ + 3 AlF(CH₃)₂. In r²SCAN+rVV10 the vacancy can heal by 1.0 eV.", "r²SCAN+rVV10": 1.19, "HSE06-D3(BJ)": 0.68, "rev-vdW-DF2": 0.16, "RPBE": -1.25, "ωB97M-V": 0.85}, {"member": "GaF₃(01-12) with one added GaF₃ unit", "note": "[surface] + 3 Al(CH₃)₃ → [vacancy] + Ga(CH₃)₃ + 3 AlF(CH₃)₂.", "r²SCAN+rVV10": -0.48, "HSE06-D3(BJ)": -0.94, "rev-vdW-DF2": -1.31, "RPBE": -2.37, "ωB97M-V": -0.74}, {"member": "amorphous GaF₃", "note": "[surface] + 3 Al(CH₃)₃ → [vacancy] + Ga(CH₃)₃ + 3 AlF(CH₃)₂. In r²SCAN+rVV10 the vacancy can heal by 0.1 eV. Its own record lists a doubt.", "r²SCAN+rVV10": -0.37, "HSE06-D3(BJ)": -0.64, "rev-vdW-DF2": -1.01, "RPBE": -1.63, "ωB97M-V": -0.55}], "agreement": {"margin": 0.03, "all methods but RPBE": {"on_each_member's_sign": {"agree": 4, "disagree": 0}, "on_each_pair's_order": {"agree": 6, "disagree": 0}}, "all methods": {"on_each_member's_sign": {"agree": 2, "disagree": 2}, "on_each_pair's_order": {"agree": 6, "disagree": 0}}, "HSE06-D3(BJ) against r²SCAN+rVV10": {"on_each_member's_sign": {"agree": 4, "disagree": 0}, "on_each_pair's_order": {"agree": 6, "disagree": 0}, "mean_difference": -0.427, "mean_absolute_difference_as_percent_of_the_mean_size": 51.5, "mean_absolute_difference_in_changes_between_members_as_percent_of_their_mean_size": 10.7}, "rev-vdW-DF2 against r²SCAN+rVV10": {"on_each_member's_sign": {"agree": 4, "disagree": 0}, "on_each_pair's_order": {"agree": 6, "disagree": 0}, "mean_difference": -0.878, "mean_absolute_difference_as_percent_of_the_mean_size": 105.7, "mean_absolute_difference_in_changes_between_members_as_percent_of_their_mean_size": 19.7}, "ωB97M-V against r²SCAN+rVV10": {"on_each_member's_sign": {"agree": 4, "disagree": 0}, "on_each_pair's_order": {"agree": 6, "disagree": 0}, "mean_difference": -0.263, "mean_absolute_difference_as_percent_of_the_mean_size": 31.6, "mean_absolute_difference_in_changes_between_members_as_percent_of_their_mean_size": 7.2}, "RPBE against r²SCAN+rVV10": {"on_each_member's_sign": {"agree": 2, "disagree": 2}, "on_each_pair's_order": {"agree": 6, "disagree": 0}, "mean_difference": -1.98, "mean_absolute_difference_as_percent_of_the_mean_size": 238.0, "mean_absolute_difference_in_changes_between_members_as_percent_of_their_mean_size": 57.9}}}]}